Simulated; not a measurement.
{"formula": "Rb2PdH4", "space_group": "P4_2/mnm", "property": "surface energy and band edges", "of": {"face": "(2 0 1)", "termination": "H, with half a plane of Rb at 0.41 Å, H at 0.57 Å and Pd at 1.10 Å beneath it as cut"}, "method": {"name": "r²SCAN on a slab, with HSE06 for the band edges that are marked so", "program": "dft", "known_error": "In our tests on ten faces, ionisation energies were on average 0.4 eV off in HSE06 and 0.8 in r²SCAN, and up to 1.1 and 1.7 too low (MgO), and seven faces' affinities 0.3 and 0.4 eV off on average, and up to 0.9 and 1.2; the surface energy is untested."}, "notes": ["The band edges are the crystal's own, and leave out the face's states in the gap.", "The cut isn't flat, but goes round some atoms.", "The cut breaks 15.1 Rb–H (2.98 to 3.01 Å) bonds per nm², for the two new faces together.", "The slab is bare and stoichiometric. A learned potential (PET-OMat) chose its cut and starting positions, from which r²SCAN relaxed it, with its middle held. A reconstruction may have been missed.", "The remaining notes are on the crystal's structure and ground state.", "The gap in r²SCAN is typically 20 to 30% too narrow, by our tests."], "values": {"surface_energy_J_per_m2": 0.19, "ionisation_energy_eV": 4.62, "electron_affinity_eV": 1.31, "ionisation_energy_hse06_eV": 5.33, "electron_affinity_hse06_eV": 1.01, "gap_at_face_eV": 2.91, "filled_surface_states_above_valence_top_eV": 0.4, "tensile_surface_stress_averaged_over_directions_N_per_m": 0.2, "outer_atoms_move_out_from_slab_middle_A": {"H": -0.15}}, "structure": {"cell": {"a": 5.867, "c": 8.57}, "sites": [["Rb", "4d", 0, 0.5, 0.25], ["Pd", "2a", 0, 0, 0], ["H", "4e", 0, 0, 0.1921], ["H", "4f", 0.1987, 0.1987, 0]], "relaxed_in": "r²SCAN", "starting_structure": "a measured one, of the deuterated compound, from the Crystallography Open Database", "slab": {"atoms": 84, "thickness_A": 16.7, "surface_cell": {"a": 5.87, "b": 18.12, "gamma": 90.0}}}, "ground_state": {"method": "r²SCAN", "program": "dft", "energy_above_hull_meV_per_atom": 0, "magnetic_order": "none"}, "run_times": {"this_property": ["The learned potential PET-OMat, first guess at the structure, which DFT may not use (14 atoms): 9 s on 4 vCPUs (AMD EPYC).", "The learned potential PET-OMat, screening and relaxations of candidate slabs, 3 runs (at most 128 atoms): from 53 s (1 face) to 7.5 min (13 faces) on 16 vCPUs (AMD EPYC), summing to 10 min.", "r²SCAN relaxation in a fixed cell, 6 runs (cell with vacuum): from 15 s (28 atoms, 6 k-points, 4 steps) to 55 s (84 atoms, 3 k-points, 5 steps) on 16 vCPUs (Intel Xeon), summing to 2.8 min.", "r²SCAN single point, 7 runs (cell with vacuum): from 13 s (42 atoms, 6 k-points) to 1.8 min (84 atoms, 8 k-points) on 16 vCPUs (Intel Xeon), summing to 4.6 min.", "r²SCAN single point, 5 runs: from 9 s (14 atoms, 40 k-points) to 55 s (28 atoms, 12 k-points, cell with vacuum) on 4 vCPUs (Intel Xeon), summing to 2.6 min.", "r²SCAN single point with band energies, 3 runs (cell with vacuum): from 61 s (70 atoms, 8 k-points, bands at 18 k-points) to 1.9 min (84 atoms, 8 k-points, bands at 13 k-points) on 16 vCPUs (Intel Xeon), summing to 4.3 min.", "r²SCAN single point with band energies (14 atoms, 32 k-points, bands at 1 k-point): 17 s on 4 vCPUs (Intel Xeon).", "HSE06 single point with band energies (14 atoms, 32 k-points, bands at 1 k-point): 19 s on 16 vCPUs (AMD EPYC).", "HSE06 single point, 3 runs (cell with vacuum): from 34 s (28 atoms, 6 k-points) to 1.9 min (56 atoms, 3 k-points) on 16 vCPUs (Intel Xeon), summing to 3.9 min.", "Together these used 7.2 vCPU-hours.", "These runs were for 3 cuts of its faces together."]}}